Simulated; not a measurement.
{"formula": "La2Ni2Ge", "space_group": "Immm", "property": "Bader charges", "method": {"name": "r²SCAN, with Bader's analysis of the density", "program": "our DFT code", "known_error": "In our tests on over 100 crystals, our DFT code's and VASP's mean charges of an element differed by 0.01 e in the median, and by about 0.3 e at most, in perchlorates, where our DFT code's match a calculation with all the electrons."}, "notes": ["A Bader charge is not an oxidation state: in a salt it's usually smaller, and in an alloy it also counts how the atoms share the space.", "Our own script averages the atoms' charges, and gives any maximum of the density on a bond between two like atoms of a non-metal or metalloid to those atoms.", "Electrons between the atoms, as in an electride, count as an atom's unless the density has a maximum there."], "values": {"mean_charges_e": {"La": 1.24, "Ni": -0.72, "Ge": -1.04}, "mean_basin_volumes_Å3": {"La": 21.9, "Ni": 17.1, "Ge": 23.0}}, "structure": {"cell": {"a": 4.352, "b": 5.407, "c": 8.584}, "sites": [["La", "4i", 0, 0, 0.2986], ["Ni", "4g", 0, 0.2602, 0], ["Ge", "2b", 0, 0.5, 0.5]], "relaxed_in": "r²SCAN", "starting_structure": "a calculated one from the Alexandria database"}, "ground_state": {"method": "r²SCAN", "program": "our DFT code", "energy_above_hull_meV_per_atom": 54, "magnetic_order": "none"}, "run_times": {"this_property": ["Our DFT code, r²SCAN single point with Bader charges (5 atoms, 864 k-points): 22 s on 4 vCPUs (AMD EPYC)."]}}